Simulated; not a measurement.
{"formula": "CrMoSe2S2", "space_group": "P-6m2", "property": "phonon spectrum", "method": {"name": "harmonic phonons by finite displacements in r²SCAN+rVV10", "program": "The DFT code for the forces and phonopy 4.13 for the interpolation, with our own scripts for the force constants and sums", "known_error": "In our tests of r²SCAN on magnetic insulators, mostly with a U, the highest optical frequency at Γ, without any longitudinal shift, was typically 1% from the measured one and at worst 35% (17 crystals), and the entropy, which lacks the spins' part, up to 22% too low (4)."}, "notes": ["The force constants are from frozen waves at 12 distinct wavevectors, on a superlattice that is at least 11 Å across. The softest waves were calculated again with more k-points.", "In its magnetic state the force constants repeat in a cell 2 times the primitive one, in which modes are counted.", "The band gap in r²SCAN+rVV10 is too small for Born charges, so the LO–TO splitting is left out near Γ, and the top of each band of modes may be too low. So may the highest frequency, and any gap between the bands may be too wide or not be real.", "The modes are counted in a larger cell than the crystal's primitive one, and each wave holds several of the crystal's own. So Γ, the zone's boundary and a wave that doubles the cell are here the larger cell's, and no frequency counts as the crystal's value at one of those.", "The sums over the modes are given whether or not the crystal survives to each temperature, and leave out anharmonicity, thermal expansion and the spins' part.", "An instability between the calculated wavevectors could be missed, as could a weak one to a uniform strain.", "The Debye temperature is that of a Debye spectrum with the same mean frequency, and can lie far from the usual one, which rests on the sound waves.", "Wavevectors q are in the reciprocal axes of the conventional cell.", "The remaining notes are on the crystal's structure and ground state.", "r²SCAN+rVV10 can choose the wrong magnetic order, or give one to a crystal that really has none."], "caution": "Some of these results are doubtful; see the notes after them.", "structure": {"cell": {"a": 3.221, "c": 12.692}, "sites": [["Cr", "1a", 0, 0, 0], ["Mo", "1d", "1/3", "2/3", 0.5], ["Se", "2h", "1/3", "2/3", 0.1254], ["S", "2g", 0, 0, 0.3786]], "relaxed_in": "r²SCAN+rVV10", "starting_structure": "a calculated one, made by putting other elements into a structure from the Materials Project or the Crystallography Open Database and relaxing it with the learned potential PET-OMat"}, "values": {"has_imaginary_modes": false, "highest_frequency_cm-1": 463, "dispersion_in_the_larger_cell_cm-1": {"(ζ, 0, 0)": {"ζ = 0": [0, 0, 0, 26, 27, 50, 116, 132, 140, 141, 146, 155, 159, 174, 187, 195, 199, 231, 280, 280, 285, 293, 298, 300, 304, 326, 331, 350, 352, 353, 375, 376, 377, 402, 409, 462], "ζ = 1/8*": [31, 45, 52, 63, 73, 98, 107, 110, 144, 144, 149, 149, 152, 157, 186, 191, 198, 219, 283, 290, 294, 297, 298, 298, 314, 324, 331, 346, 350, 357, 369, 373, 384, 403, 409, 449], "ζ = 1/4": [69, 69, 81, 81, 96, 96, 111, 111, 128, 128, 151, 151, 173, 173, 174, 174, 193, 193, 291, 291, 296, 296, 308, 308, 319, 319, 333, 333, 355, 355, 366, 366, 407, 407, 415, 415]}, "(ζ, ζ, 0)": {"ζ = 0": [0, 0, 0, 26, 27, 50, 116, 132, 140, 141, 146, 155, 159, 174, 187, 195, 199, 231, 280, 280, 285, 293, 298, 300, 304, 326, 331, 350, 352, 353, 375, 376, 377, 402, 409, 462], "ζ = 1/3*": [82, 91, 111, 122, 135, 137, 139, 144, 152, 175, 177, 179, 182, 183, 185, 185, 196, 233, 279, 292, 294, 297, 306, 313, 313, 323, 328, 332, 334, 348, 356, 365, 368, 390, 403, 404], "ζ = 1/2": [115, 115, 136, 136, 144, 144, 155, 155, 156, 156, 172, 172, 186, 186, 197, 197, 230, 230, 290, 290, 300, 300, 301, 301, 314, 314, 325, 325, 350, 350, 354, 354, 377, 377, 402, 402]}, "(0, 0, ζ)": {"ζ = 0": [0, 0, 0, 26, 27, 50, 116, 132, 140, 141, 146, 155, 159, 174, 187, 195, 199, 231, 280, 280, 285, 293, 298, 300, 304, 326, 331, 350, 352, 353, 375, 376, 377, 402, 409, 462], "ζ = 1/4*": [10, 10, 19, 24, 25, 46, 116, 132, 140, 141, 146, 155, 159, 173, 187, 195, 199, 231, 280, 280, 285, 293, 298, 300, 304, 326, 331, 350, 352, 353, 375, 376, 377, 402, 409, 463], "ζ = 1/2": [17, 17, 20, 20, 33, 37, 116, 132, 140, 141, 146, 155, 160, 173, 187, 195, 199, 231, 280, 280, 285, 293, 298, 300, 304, 326, 331, 350, 352, 353, 375, 376, 377, 402, 409, 463]}}, "density_of_states": {"bin_width_cm-1": 25, "percent_of_modes": [0, 2, 2, 3, 7, 11, 9, 13, 3, 1, 0, 10, 12, 9, 9, 4, 5, 1, 0]}, "mean_frequency_cm-1": 242, "mean_frequency_by_element_cm-1": {"Cr": 261, "Mo": 238, "Se": 165, "S": 313}, "debye_temperature_of_the_mean_frequency_K": 465, "widest_gap_cm-1": 46, "branch_groups": [{"branches": 18, "range_cm-1": [0, 233], "kinetic_energy_percent": {"Se": 59, "Mo": 21, "S": 12}}, {"branches": 18, "range_cm-1": [279, 463], "kinetic_energy_percent": {"S": 55, "Cr": 26, "Mo": 12}}], "zero_point_energy_meV_per_atom": 45.1, "vibrational_free_energy_meV_per_atom": {"50 K": 45, "100 K": 43, "200 K": 30, "298 K": 8, "600 K": -100, "1000 K": -302}, "vibrational_entropy_J_per_K_mol_atoms": {"50 K": 1.8, "100 K": 6.8, "200 K": 17.4, "298 K": 25.7, "600 K": 41.9, "1000 K": 54.4}, "isochoric_heat_capacity_J_per_K_mol_atoms": {"50 K": 4.0, "100 K": 11.1, "200 K": 19.1, "298 K": 21.9, "600 K": 24.1, "1000 K": 24.6}, "isochoric_specific_heat_at_298_K_J_per_g_K": 0.356, "mean_on_site_force_constant_N_per_m": {"Cr": 231, "Mo": 394, "Se": 145, "S": 200}, "rms_displacement_along_one_axis_at_298_K_Å": {"Cr": 0.081, "Mo": 0.067, "Se": 0.086, "S": 0.078}, "rms_displacement_along_one_axis_at_0_K_Å": {"Cr": 0.04, "Mo": 0.032, "Se": 0.04, "S": 0.045}, "rms_displacement_by_axis_at_298_K_Å": {"Cr": {"c": 0.091, "perpendicular to c": 0.076}, "Mo": {"c": 0.079, "perpendicular to c": 0.06}, "Se": {"c": 0.091, "perpendicular to c": 0.084}, "S": {"c": 0.083, "perpendicular to c": 0.075}}}, "ground_state": {"method": "r²SCAN+rVV10", "program": "dft", "energy_above_hull_meV_per_atom": 89, "magnetic_order": "antiferromagnetic"}, "notes_on_the_results": {"notes": ["With so small a gap the electrons are smeared by 0.15 eV, as a metal's are, which can put some of them across it.", "At Γ the optical modes are at 26, 27, 50, 116, 132, 140, 141, 146, 155, 159, 174, 187, 195, 199, 231, 280, 280, 285, 293, 298, 300, 304, 326, 331, 350, 352, 353, 375, 376, 377, 402, 409 and 462 cm⁻¹.", "On the zone's boundary, where a wave doubles the cell, the lowest mode at each point is 17 cm⁻¹ at q = (0, 0, 1/2), 69 cm⁻¹ at q = (1/4, 0, 0), 69 cm⁻¹ at q = (1/4, 0, 1/2), 115 cm⁻¹ at q = (1/2, 0, 0), 115 cm⁻¹ at q = (1/2, 0, 1/2), 120 cm⁻¹ at q = (1/4, 1/4, 0) and 120 cm⁻¹ at q = (1/4, 1/4, 1/2). The softest has 75% of its kinetic energy on Se and 25% on Cr, and moves the atoms mostly perpendicular to c.", "The displacements are rough, since they rest on long waves that slide layers, chains or molecules past one another.", "The forces are those of its calculated antiferromagnetic order at 0 K.", "The dispersion's lines are in the reciprocal axes of the conventional cell, and run from Γ up to the wave that doubles the cell in which modes are counted, so each point also has the modes that are folded onto it. A point with * is interpolated, which is least sure for the lowest branches, and can make a real mode imaginary. The moments make some equivalent directions unlike. Each line is only one of those, and its indices don't say which. Without the LO–TO splitting, its longitudinal modes may be too low at ζ = 0, and any interpolated point is less sure.", "The remaining notes are on the crystal's structure and ground state.", "The crystal's relaxation moved far from the starting structure.", "The crystal's relaxation began in space group Amm2 with 6 atoms in the primitive cell, and ended within 0.03 Å of the higher symmetry of space group P-6m2.", "Calculated moments can open a gap as narrow as this crystal's in one that is really a metal, as r²SCAN's do in TaSe₂, though a real gap may also be wider."]}, "run_times": {"this_property": ["r²SCAN+rVV10 single point, 135 runs (spin-polarised): from 65 s (24 atoms, 128 k-points) to 9.7 min (48 atoms, 192 k-points) on 16 vCPUs, summing to 7.6 h.", "phonopy, phonon spectrum and thermal properties from given force constants (12 atoms): 2 s on 4 vCPUs (AMD EPYC).", "phonopy, phonon density of states from given force constants (12 atoms): 2 s on 4 vCPUs (AMD EPYC).", "phonopy, phonon dispersion from given force constants (12 atoms): 2 s on 4 vCPUs (AMD EPYC).", "Together these used 121 vCPU-hours."]}}